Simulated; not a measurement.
{"formula": "LiBaAs", "space_group": "P-6m2", "property": "spin–orbit splittings at the band edges", "method": {"name": "r²SCAN with spin–orbit coupling", "program": "dft", "known_error": "In our tests on 11 semiconductors with no atom heavier than tellurium, r²SCAN's split-off energies were typically 5% under the measured ones (in Carrier and Wei, arXiv:cond-mat/0403409), while its gaps are usually too narrow, and its spin splittings have had only one test against measurement (Sakano et al., arXiv:1205.3005)."}, "notes": ["The bands, and so the gap, were made self-consistent with spin–orbit coupling, with no atom moved.", "The remaining notes are on the crystal's structure and ground state.", "A real form can lie above another if it is made at high pressure or temperature. DFT can also misrank two forms, as r²SCAN puts rutile above anatase, and hcp Co above bcc."], "caution": "The crystal's structure or ground state is in some doubt; see the notes after the results.", "structure": {"cell": {"a": 4.506, "c": 4.571}, "sites": [["Li", "1a", 0, 0, 0], ["Ba", "1d", "1/3", "2/3", 0.5], ["As", "1e", "2/3", "1/3", 0]], "relaxed_in": "r²SCAN+rVV10", "starting_structure": "a calculated one from the Materials Project"}, "values": {"r²SCAN_gap_without_the_coupling_eV": 0.99, "r²SCAN_gap_with_the_coupling_eV": 0.97, "valence_top_at": "Γ", "conduction_bottom_at": "Γ", "valence_spin_splitting_meV": 0, "valence_spin_splitting_coefficient_α_eV_Å": "under 0.05", "conduction_spin_splitting_meV": 0, "conduction_spin_splitting_coefficient_α_eV_Å": "under 0.05"}, "ground_state": {"method": "r²SCAN+rVV10", "program": "dft", "energy_above_hull_meV_per_atom": 44, "magnetic_order": "none"}, "notes_on_the_results": {"notes": ["Without the coupling, neither edge is a threefold level that lies clear of the other bands, so no split-off energy is given.", "Spins at the valence edge: the band's two branches lie within 1 meV of each other. Near Γ they have no splitting that is linear in k, or one with a coefficient under 0.05 eV Å.", "Spins at the conduction edge: the band's two branches lie within 1 meV of each other. Near Γ they have no splitting that is linear in k, or one with a coefficient under 0.05 eV Å.", "The remaining notes are on the crystal's structure and ground state.", "The crystal lies 44 meV per atom above another structure of this formula, one built by analogy with a form of LiBaP, in space group P6_3/mmc.", "At its size, the gap in r²SCAN+rVV10 is typically 20 to 40% too narrow, by our tests, and can be under half the real one."]}, "run_times": {"this_property": ["r²SCAN single point, 2 runs (3 atoms): 7 s (5×5×5 k-mesh) and 7 s (8×8×8 k-mesh) on 4 vCPUs (AMD EPYC).", "r²SCAN single point with band energies, 2 runs (3 atoms, 7×7×7 k-mesh): 7 s (bands at 3 k-points) and 11 s (bands at 133 k-points) on 4 vCPUs (AMD EPYC).", "r²SCAN+SOC single point with band energies (3 atoms, 6×6×6 k-mesh, with a search for the band edges over many further k-points): 18 s on 4 vCPUs (AMD EPYC).", "Together these used 3.3 vCPU-minutes."]}}